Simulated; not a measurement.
{"formula": "TmFeO3", "space_group": "P6_3cm", "property": "magnetic ordering temperature, exchange couplings and magnons", "method": {"name": "r²SCAN linear response, with a classical Monte Carlo", "program": "Our DFT code and UppASD 6.0.2"}, "notes": ["These values belong to the calculated collinear order, which may well not be the real one, and another order would have others.", "The spins are turned slightly, with all the electrons free to relax, and the energy is mapped on E = −Σ J e·e over pairs of unit vectors, so a positive J favours parallel spins.", "The response leaves out the U with which the crystal was relaxed.", "The model leaves out anisotropy, which can hold a collinear order against a small gain.", "The Curie–Weiss temperature is much rougher than an ordering temperature, and can have the wrong sign where couplings compete.", "A coupling's neighbours are the number of such pairs that an atom of its first site has, on average.", "With the same couplings, quantum spins S would have mean-field and Curie–Weiss temperatures (S + 1)/S times as large as these classical ones.", "An element's sites are numbered as they come in the structure.", "The remaining notes are on the crystal's structure and ground state.", "Tm is calculated as trivalent, with its 4f electrons held in the core, so their moment and levels are left out. Its PAW file is pslibrary's, regenerated with an added f projector that was set by agreement with VASP.", "Tm's empty 4f level may really lie below the conduction band, and narrow the gap.", "In our tests on oxides, the gap in r²SCAN with a U missed measured ones by 0.5 eV on average, and was about as often too wide as too narrow.", "r²SCAN+U can choose the wrong magnetic order, or give one to a crystal that really has none."], "caution": "Some of these results are doubtful; see the notes after them.", "structure": {"cell": {"a": 5.985, "c": 11.676}, "sites": [["Tm", "2a", 0, 0, 0], ["Tm", "4b", "1/3", "2/3", 0.0437], ["Fe", "6c", 0.3339, 0, 0.2756], ["O", "2a", 0, 0, 0.2999], ["O", "4b", "1/3", "2/3", 0.2552], ["O", "6c", 0.3049, 0, 0.1101], ["O", "6c", 0.3615, 0, 0.4398]], "relaxed_in": "r²SCAN+U (U = 2.5 eV on Fe)", "starting_structure": "a calculated one from the Materials Project"}, "values": {"neel_temperature_without_4f_moments_K": null, "mean_field_temperature_without_4f_moments_K": null, "curie_weiss_temperature_without_4f_moments_K": -975, "model_keeps_the_order": false, "magnon_bandwidth_meV": null, "mean_spins_with_what_they_induce_μB": {"Fe": 4.76}, "chief_couplings": [{"pair": "Fe–Fe", "distance_Å": 3.46, "neighbours": 6, "spins": "67% opposed", "J_meV": {"from": -44.8, "to": -28.3}}, {"pair": "Fe–Fe", "distance_Å": 5.98, "neighbours": 4, "spins": "opposed", "J_meV": -1.5}, {"pair": "Fe–Fe", "distance_Å": 5.98, "neighbours": 2, "spins": "parallel", "J_meV": -0.3}, {"pair": "Fe–Fe", "distance_Å": 6.17, "neighbours": 6, "spins": "33% opposed", "J_meV": -0.5}, {"pair": "Fe–Fe", "distance_Å": 6.91, "neighbours": 4, "spins": "parallel", "J_meV": -1.0}, {"pair": "Fe–Fe", "distance_Å": 6.91, "neighbours": 2, "spins": "parallel", "J_meV": -0.6}]}, "ground_state": {"method": "r²SCAN+U", "program": "our DFT code", "energy_above_hull_meV_per_atom": 5, "magnetic_order_without_4f_moments": "antiferromagnetic", "kind_of_order_is_decided_in_this_method": false}, "notes_on_the_results": {"notes": ["In this calculation it is an insulator. The moments on O3 (0.13 μB) and O4 (0.16 μB) count as induced, and not as spins. Induced moments are by Hirshfeld's partitioning. The 4f spins of Tm are left out, since those electrons are held in the core. So these results are for the other spins alone. In the real crystal the 4f spins couple to those, which can change the order, its temperature and its magnons, most where the other spins' own couplings are weak.", "All of one atom's couplings add up to: Fe +111 meV. In such a sum each counts as positive where it favours this order. The model fades them out between 7 and 14 Å, and each sum is of the faded ones, though the chief couplings are given whole. Pairs that the crystal's symmetry relates have different couplings in this order, which no Heisenberg model on a rigid lattice would give. One cause may be that the order strains the cell, so that the pairs' lengths differ from those listed by up to 0.02 Å. The couplings are therefore averaged, and then add up to: Fe +75.8 meV. In the model, parallel spins lie 164 meV per spin above this order, with the structure held.", "Cooled in UppASD, the model ends in a spiral or canted state, 19 meV per spin below this order. That gain is 33.4% of the cooled state's energy. In that state the Fe–Fe pairs at 3.46 Å that are parallel in this order have a mean cosine of −0.50, and the Fe–Fe pairs at 3.46 Å that are opposed in this order have a mean cosine of −0.50. That is for the averaged couplings. With those that were calculated, a small turn lowers this order's energy.", "In a classical Monte Carlo (UppASD) the cooled state orders at 133 K, against 440 K in mean field. Since that state isn't the collinear order that was calculated, neither of its temperatures is given as a value. Couplings from small turns may not hold so far from the calculated order, so they suggest only that turning some spins would lower it. In one direction its order has next to no stiffness, since its layers or chains are hardly coupled or since couplings cancel, and a lone layer or chain of such spins never quite orders. So the Monte Carlo's figure is only an estimate: the temperature at which the order spreads across the finite sample that was simulated, or across one of its layers. Whether and where the real crystal orders would depend on its anisotropy and on quantum fluctuations, which are left out.", "The response is on a k-mesh of 45 points, with a smearing of 0.05 eV.", "For Cr, Mn, Fe and Ni, r²SCAN's couplings are usually too strong (judging by Alaei et al., arXiv:2504.15764). Classical spins order too low, which partly hides that in the temperature.", "The remaining notes are on the crystal's structure and ground state.", "The crystal lies 5 meV per atom above another structure of this formula, a measured one (COD 2107088) in space group Pnma.", "The magnetic order is undecided, since the lowest states are too close to rank with confidence.", "In rougher runs, whose k-points may differ, another magnetic order lies only 0.1 meV per Fe above the one that is given, and has a gap in r²SCAN+U that is about 0.4 eV narrower.", "A non-collinear magnetic order, of which none was calculated, is likely to be lower.", "In its magnetic order, a distortion shifts atoms by up to 0.02 Å, which is averaged out in the structure that is given."]}, "run_times": {"this_property": ["Our DFT code, r²SCAN single point (60 atoms, 24 k-points, spin-polarised, light settings): 23 s on 16 vCPUs (AMD EPYC).", "Our DFT code, r²SCAN single point with exchange couplings (60 atoms, 45 k-points, spin-polarised): 15 min on 60 vCPUs (Intel Xeon).", "UppASD, classical Heisenberg Monte Carlo temperature scan with the model's ground state (12 spins and 1,164 couplings per cell, supercells of some thousands of spins): 9.7 min on 2 vCPUs (AMD EPYC).", "Together these used 15 vCPU-hours."]}}